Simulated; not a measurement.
{"formula": "CrPd6Au3", "space_group": "P2_1/m", "property": "orbital make-up of the electronic states", "method": {"name": "r²SCAN, with Löwdin's projections of the states", "program": "our DFT code", "known_error": "In our tests on 61 crystals, our DFT code and VASP agreed within 0.05 eV on a centre and 1 point on a share nine times in ten, but another choice of orbitals often changes a share by 10 to 60% of itself, and typically moves a centre by 0.1 eV, or by 0.3 for an early metal's d and 0.7 for a metal's p."}, "notes": ["Our DFT code projects the states on free atoms' orbitals, made orthogonal by Löwdin's method, and our own script averages over energy, so counts and shares are approximate.", "A shell's centre is the mean energy of the middle 80% of its filled states, over all its element's atoms, and its marks are the means around their 10% and 90% points. Its count includes its share of the bonds, so a formally empty shell has one too.", "Energies are from the Fermi level, and states are counted down to −12 eV, or −17 for Cr 3d. A shell may have gaps between its marks, so its centre is a mean and needn't be a level. Weight in a distant band can pull a mark far out, and the centre too.", "Densities of states are of both spins, and are converged to about 5%, except beside narrow peaks and in dips. Those at the Fermi level are averaged over about 0.1 eV, so beside a steep edge they take in its tail.", "The rest of the states lies in shells that aren't named, such as most elements' outer s, or in no orbital, as between the atoms. Most metals' empty p shells aren't projected on, so their neighbours' counts and shares take in part of that weight.", "These states are calculated without spin–orbit coupling, which would split Au 5d.", "The remaining notes are on the crystal's structure and ground state.", "r²SCAN puts the magnetic metals Cr, Fe and Co too low in energy beside many of their compounds, so one that has been made can seem unstable, most of all where that element is among its competing phases.", "r²SCAN can give a metal moments that are too large, or that the real one lacks, and can choose the wrong order."], "structure": {"cell": {"a": 7.425, "b": 4.635, "c": 9.772, "beta": 111.07}, "sites": [["Cr", "2e", 0.1171, 0.25, 0.077], ["Pd", "2e", 0.1089, 0.25, 0.5712], ["Pd", "2e", 0.3038, 0.25, 0.3659], ["Pd", "2e", 0.4977, 0.25, 0.1693], ["Pd", "2e", 0.5121, 0.25, 0.6737], ["Pd", "2e", 0.7206, 0.25, 0.9734], ["Pd", "2e", 0.9124, 0.25, 0.7816], ["Au", "2e", 0.3131, 0.25, 0.8717], ["Au", "2e", 0.7043, 0.25, 0.4737], ["Au", "2e", 0.9085, 0.25, 0.2714]], "relaxed_in": "r²SCAN", "starting_structure": "a calculated one from the Alexandria database"}, "values": {"filled_shells": {"Cr 3d": {"electrons_per_atom": 4.8, "centre_eV": -1.74, "lower_mark_eV": -4.1, "upper_mark_eV": -0.3}, "Pd 4d": {"electrons_per_atom": 9.4, "centre_eV": -2.3, "lower_mark_eV": -4.7, "upper_mark_eV": -0.5}, "Au 5d": {"electrons_per_atom": 9.7, "centre_eV": -4.01, "lower_mark_eV": -5.5, "upper_mark_eV": -1.3}}, "states_at_the_fermi_level_per_eV_per_atom": 0.88, "mean_states_per_eV_per_atom_in_ranges_from_the_fermi_level": {"−1.5 to 0 eV": 1.66, "−0.3 to 0 eV": 1.13, "0 to 0.3 eV": 0.55, "0 to 1.5 eV": 0.36}, "shares_at_the_fermi_level_percent": {"Pd 4d": 60, "Cr 3d": 22, "Au 5d": 7, "the rest": 10}, "states_at_the_fermi_level_per_eV_per_atom_of_its_element": {"Cr 3d": 1.96, "Pd 4d": 0.88, "Au 5d": 0.21}}, "ground_state": {"method": "r²SCAN", "program": "our DFT code", "energy_above_hull_meV_per_atom": 37, "magnetic_order": "antiferromagnetic"}, "notes_on_the_results": {"notes": ["Within 1.5 eV of the Fermi level the density of states, per eV and atom and averaged over about 0.1 eV, is highest (2.17) at −0.60 eV. Within 1.5 eV of the Fermi level it is lowest (0.27) at +1.10 eV."]}, "run_times": {"this_property": ["Our DFT code, r²SCAN single point with density of states (40 atoms, 120 k-points, 504-point k-mesh for the density of states, spin-polarised): 9.5 min on 16 vCPUs (AMD EPYC)."]}}